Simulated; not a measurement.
{"formula": "CsNa3TiO4", "space_group": "P-1", "property": "relaxed structure and formation energy", "method": {"name": "r²SCAN", "program": "dft", "known_error": "On oxides and halides in our tests, it missed measured formation enthalpies by 0.07 eV per atom and volumes by 1% on average. Its competing phases and elements may have used any of our builds. Put on one zero, their energies agreed within 0.13 meV per atom in nine of ten, but about one magnetic run in fifty ended in another state."}, "notes": ["A learned potential took the relaxation's first steps, and DFT finished it. No distortion of lower symmetry was looked for, except any that an order of spins or orbitals brings, so the crystal may be unstable against one.", "The hull is built from a list of measured and predicted phases of these elements, in the same method. Most of those were relaxed by a learned potential and then loosely by DFT, which in a few left the potential's cell as it was.", "In our tests the cohesive energies of 22 transition metals missed by 0.4 eV per atom on average, and a compound carries its elements' errors in proportion.", "A label such as Cs1 counts that element's sites, in the structure's order.", "The formation energy is relative to bcc Cs, bcc Na, ω-Ti (lower in r²SCAN than its usual form) and O₂ molecules.", "Our list of phases has no other structure of this formula, so none was compared.", "In a wide-gap oxide of Ti, V, Nb, Ta, Mo or W, the gap in r²SCAN is typically 0 to 15% below the measured edge of absorption, by our tests."], "values": {"formation_energy_eV_per_atom": -2.293, "energy_above_hull_meV_per_atom": 0, "cohesive_energy_eV_per_atom": 4.51, "band_gap_eV": 4.22, "gap_is_direct": false, "least_direct_gap_eV": 4.33, "density_g_per_cm3": 3.5, "volume_Å3_per_atom": 16.53, "magnetic_order": "none", "dimensions_of_bonding": 3, "is_polar": false, "nearest_neighbours_Å": {"Ti–O": 1.83, "Na–O": 2.25, "Cs–O": 2.98}, "neighbours": {"Cs1": "8 O at 3.01 to 3.67 Å, 9 Na at 3.49 to 3.87 Å, 3 Ti (1 at 3.53, 1 at 3.59 and 1 at 3.67 Å) and 2 Cs at 3.59 and 3.69 Å [2 more O at 4.03 to 4.05 Å]", "Cs2": "8 O at 2.98 to 3.52 Å, 9 Na at 3.37 to 3.71 Å and 3 Ti (1 at 3.54, 1 at 3.55 and 1 at 3.65 Å) [4 more O at 3.91 to 4.02 Å]", "Na1, Na2 and Na4": "4 O at 2.26 to 2.49 Å [NaO₄, with angles of 73 to 128°; more O from 3.21 Å]", "Na3": "4 O at 2.29 to 2.54 Å [NaO₄ tetrahedron, uneven bonds, angles 97 to 118°]", "Na5": "4 O at 2.25 to 2.46 Å [NaO₄, with angles of 74 to 124°]", "Na6": "5 O (4 at 2.28 to 2.56 and 1 at 2.90 Å)", "Ti1 and Ti2": "4 O at 1.83 to 1.84 Å [TiO₄ tetrahedron, angles 103 to 116°]", "O1, O3, O5 and O8": "1 Ti at 1.83 Å, 3 Na at 2.26 to 2.56 Å and 2 Cs at 2.98 to 3.36 Å", "O2, O6 and O7": "1 Ti at 1.83 Å, 3 Na at 2.25 to 2.49 Å and 2 Cs (1 at 3.05 to 3.12 and 1 at 3.52 to 3.67 Å)", "O4": "1 Ti at 1.84 Å, 4 Na (3 at 2.28 to 2.44 and 1 at 2.90 Å) and 2 Cs at 3.30 and 3.50 Å"}, "shortest_distances_of_other_pairs_Å": {"Na–Na": 3.02, "Na–Ti": 3.02}, "lowest_mixture_of_other_formulas": [{"formula": "Na4TiO4", "space_group": "P-1", "share_of_atoms": 0.75, "formation_energy_eV_per_atom": -2.313, "structure_is_from": "the Materials Project"}, {"formula": "Cs4TiO4", "space_group": "P2_1/c", "share_of_atoms": 0.25, "formation_energy_eV_per_atom": -2.216, "structure_is_by_analogy": true}], "energy_above_that_mixture_meV_per_atom": -4}, "structure": {"cell": {"a": 6.505, "b": 8.524, "c": 11.312, "alpha": 82.15, "beta": 75.88, "gamma": 79.44}, "sites": [["Cs", "2i", 0.0285, 0.3812, 0.3759], ["Cs", "2i", 0.0475, 0.1384, 0.1261], ["Na", "2i", 0.1845, 0.4441, 0.8971], ["Na", "2i", 0.2044, 0.1664, 0.646], ["Na", "2i", 0.1997, 0.9433, 0.3958], ["Na", "2i", 0.4294, 0.0425, 0.8749], ["Na", "2i", 0.4613, 0.5702, 0.3746], ["Na", "2i", 0.4953, 0.334, 0.1081], ["Ti", "2i", 0.1667, 0.7153, 0.145], ["Ti", "2i", 0.4204, 0.7881, 0.6371], ["O", "2i", 0.1133, 0.2007, 0.8543], ["O", "2i", 0.1816, 0.7145, 0.3045], ["O", "2i", 0.181, 0.9185, 0.6024], ["O", "2i", 0.2012, 0.518, 0.0875], ["O", "2i", 0.3315, 0.6225, 0.7476], ["O", "2i", 0.3516, 0.8377, 0.0404], ["O", "2i", 0.4133, 0.3109, 0.4955], ["O", "2i", 0.4284, 0.1141, 0.2854]], "relaxed_in": "r²SCAN", "before_relaxation": {"source": "a calculated one from the Materials Project", "space_group": "P-1", "cell": {"a": 6.615, "b": 8.639, "c": 11.432, "alpha": 82.68, "beta": 76.15, "gamma": 79.68}, "sites": [["Cs", "2i", 0.0329, 0.3799, 0.3737], ["Cs", "2i", 0.0412, 0.1351, 0.1261], ["Na", "2i", 0.1825, 0.4464, 0.8962], ["Na", "2i", 0.2037, 0.1663, 0.6451], ["Na", "2i", 0.2047, 0.9425, 0.3959], ["Na", "2i", 0.4293, 0.0438, 0.8748], ["Na", "2i", 0.4607, 0.5703, 0.3746], ["Na", "2i", 0.4951, 0.3342, 0.1074], ["Ti", "2i", 0.1654, 0.7151, 0.1453], ["Ti", "2i", 0.4198, 0.7872, 0.6377], ["O", "2i", 0.1124, 0.2017, 0.8548], ["O", "2i", 0.1817, 0.7138, 0.3043], ["O", "2i", 0.1828, 0.9164, 0.6027], ["O", "2i", 0.2019, 0.5179, 0.0879], ["O", "2i", 0.3306, 0.6227, 0.7469], ["O", "2i", 0.3471, 0.8381, 0.0419], ["O", "2i", 0.4132, 0.3098, 0.4951], ["O", "2i", 0.4294, 0.1144, 0.2849]]}}, "notes_on_the_results": {"notes": ["Through its 4 to 5 O, each Na shares edges with 1 to 3 Na and 0 to 2 Ti, and corners with 4 to 6 Na (Na–O–Na 89 to 148°) and 1 to 4 Ti. Through its 4 O, Ti1 shares edges with 3 Na, and corners with 7 Na. Through its 4 O, Ti2 shares edges with 2 Na, and corners with 8 Na. That count leaves out Cs.", "The relaxed crystal is itself among the listed phases, one from the Materials Project, and the Materials Project or the COD lists a sample in its space group.", "No moments survive from a start with parallel spins.", "The band gap is indirect, from the zone-boundary point k = (0.5, 0, 0.5) to Γ. The least direct gap lies at Γ. Here k is in the reciprocal axes of the conventional cell."]}, "run_times": {"relaxation_and_ground_state": ["The learned potential PET-MAD, first guess at the structure, which DFT may not use (36 atoms): 24 s on 4 vCPUs (AMD EPYC).", "r²SCAN single point, 2 runs (36 atoms): 19 s (18 k-points, spin-polarised) and 22 s (72 k-points) on 16 vCPUs (AMD EPYC).", "r²SCAN relaxation (36 atoms, 18 k-points, 5 steps): 17 s on 16 vCPUs (AMD EPYC).", "r²SCAN single point with band energies, 2 runs (36 atoms, 18 k-points): 18 s (bands at 14 k-points) and 30 s (bands at 104 k-points) on 16 vCPUs (AMD EPYC).", "Together these used 30 vCPU-minutes."]}}